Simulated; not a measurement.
{"material": "P-3m1 Mg(OH)₂(0001) on monolayer MoTe₂", "what": "A dielectric film's permittivity, and the inverse capacitance of its ideal interface, calculated in r²SCAN+rVV10", "check_against_measurements": "The interface capacitance from this method failed its check against measurements, so it is only an ideal, abrupt interface's and shouldn't be taken for a real device's. On six measured capacitors it did worse than guessing, being about 60 m²/F too low for two of amorphous Al₂O₃, for which sapphire stood in, and from 7 too low to 9 too high for the others. The permittivities were far better than guessing, but also missed the bars that were set beforehand: the static one through a few crystals with soft modes, and the electronic one narrowly.", "cell": {"method": "Both lattices are from r²SCAN+rVV10 in VASP, and the channel is strained to fit the film. This is the pair's smallest fit, whose faces needn't be those that would grow. The learned potential PET-MAD, with D3's dispersion, relaxed 32 placings and chose the endings and how the two lie, on a thicker channel that was then cut to one layer. r²SCAN+rVV10 in our DFT code then relaxed the stack to 0.01 eV/Å, within any symmetry that it nearly had, and with the channel's furthest plane of atoms held where that potential left it. The DFT runs have no spin. It wasn't searched for unstable modes, and nothing tests whether the two would react.", "film": {"bulk_lattice_lengths_A": [3.12, 3.12, 4.574], "atoms": 100, "thickness_between_outer_atoms_A": 22.5, "plane_at_the_interface_before_relaxing": "4 H"}, "channel": {"bulk_lattice_lengths_A": [3.546, 3.546, 14.239], "atoms": 9, "thickness_between_outer_atoms_A": 3.6, "plane_at_the_interface_before_relaxing": "3 Te", "strain_in_the_plane": "+1.6% and +1.6%"}, "shortest_distance_across": "2.71 Å, from the channel's Te to the film's H"}, "definitions": "The permittivity is along the film's normal. For a film of thickness t, 1/C per area is t/(ε ε₀) plus this one interface's inverse capacitance, and a capacitor's other interface adds its own. t counts from where the film would begin if all its atoms had the density of its middle, and each Å by which that plane is moved into the film adds 11.29/ε m²/F. A negative value only means that the film acts thinner than t. The added oxide thickness is the same quantity in Å of SiO₂. The channel's quantum capacitance is left out, and is a further term in series, which can be far larger. Here t counts from 2.32 Å above the channel's highest atom. Our DFT code's own output counts t from the input's dielectric_boundary, midway between the two sides, so it prints another value.", "with_relaxed_ions": {"method": "r²SCAN+rVV10, on 6×6 k-points with 0.026 eV of Fermi–Dirac smearing. A charged sheet over the film draws in 3×10¹² electrons per cm², and the values come from a straight line through the potential's change in the film. The ions relax in its field, at 0 K, with the film free along its normal and in shear but clamped in its plane. Constant forces cancel those that the first relaxation left.", "program": "Our DFT code (PAW, 500 eV)", "known_error": "The permittivity was a median of 4% from measurements at room temperature, on 39 crystals, but four of the five measured above 30 came out 18 to 110% too high. The inverse capacitance failed its check, and in trials on about 40 stacks a thicker film, a tighter relaxation or an electrode's finer k-mesh moved it by up to 0.8 m²/F, but for one that then fell into another structure.", "warnings": ["Some of these results are doubtful; see the notes after them."], "why_null": "The program warned that the atoms had fallen into another structure under the gate. The furthest moved only 0.078 Å, so that may be a false alarm.", "errors_from_the_lines_bend_and_any_leak_alone": {"permittivity": 0.003, "inverse_capacitance_m2_per_F": 0.02}, "static_permittivity": null, "inverse_interface_capacitance_m2_per_F": null, "added_oxide_thickness_A": null, "notes_on_the_results": {"warnings": ["The gate stack's results may be far off because the ions fell into a different structure. Prepare the slab with .relax(escape_saddle=True)."]}}, "with_frozen_ions": {"method": "r²SCAN+rVV10, on 6×6 k-points with 0.026 eV of Fermi–Dirac smearing. A charged sheet over the film draws in 3×10¹² electrons per cm², and the values come from a straight line through the potential's change in the film. The ions are frozen.", "program": "Our DFT code (PAW, 500 eV)", "known_error": "The permittivity was 5% too high on average, against 36 measured crystals. This inverse capacitance wasn't compared with measurements. A k-mesh twice as fine moved it by up to 0.3 m²/F on ten electrodes. VASP repeated it within 0.5 on five of the six stacks that had a value in both codes.", "errors_from_the_lines_bend_and_any_leak_alone": {"permittivity": 0.0002, "inverse_capacitance_m2_per_F": 0.005}, "electronic_permittivity": 2.55, "inverse_interface_capacitance_m2_per_F": 9.4, "added_oxide_thickness_A": 3.2}, "bulk_crystal": {"method": "The dielectric response of the film's bulk crystal in r²SCAN+rVV10, along the film's normal, at 0 K and in a fixed cell", "program": "our DFT code", "known_error": "Against measurements, the electronic value was 5% too high on average (41 crystals). The static one was a median of 5% off (43), but up to 60% too high where a mode is soft, and over three times too high in rutile.", "pressure_at_this_lattice_GPa": 1.1, "static_permittivity": 4.1, "electronic_permittivity": 2.56}, "structure": {"about": "As relaxed above. The first 100 atoms are the film's.", "cell_in_the_plane_A": [[6.239, 0.0], [-3.12, 5.404]], "symbols": "H O Mg O H H O Mg O H H O Mg O H H O Mg O H H O Mg O H H O Mg O H H O Mg O H H O Mg O H H O Mg O H H O Mg O H H O Mg O H H O Mg O H H O Mg O H H O Mg O H H O Mg O H H O Mg O H H O Mg O H H O Mg O H H O Mg O H H O Mg O H Te Mo Te Te Mo Te Te Mo Te", "positions_A": "1.75 1.10 34.66; 1.75 1.10 33.71; -2.93 5.61 32.68; 0.19 2.00 31.64; 0.19 2.00 30.67; 1.75 1.10 30.05; 1.75 1.10 29.09; 0.19 0.20 28.05; 0.19 2.00 27.01; 0.19 2.00 26.05; 1.76 1.10 25.43; 1.76 1.10 24.47; 0.20 0.20 23.43; 0.20 2.00 22.39; 0.20 2.00 21.43; 1.76 1.10 20.81; 1.76 1.10 19.85; 0.20 0.20 18.81; 0.20 2.00 17.77; 0.20 2.00 16.81; 1.76 1.10 16.19; 1.77 1.10 15.23; 3.33 5.60 14.19; 0.21 2.00 13.15; 0.21 1.99 12.19; 0.19 3.81 34.66; 0.19 3.81 33.71; -1.37 2.90 32.68; -1.37 4.71 31.64; -1.37 4.71 30.67; 0.19 3.80 30.05; 0.19 3.80 29.09; -1.37 2.90 28.05; -1.37 4.70 27.01; -1.37 4.70 26.05; 0.20 3.80 25.43; 0.20 3.80 24.47; -1.36 2.90 23.43; -1.36 4.70 22.39; -1.36 4.70 21.43; 0.20 3.80 20.81; 0.20 3.80 19.85; -1.36 2.90 18.81; -1.36 4.70 17.77; -1.36 4.70 16.81; 0.20 3.80 16.19; 0.20 3.80 15.23; -1.35 2.90 14.18; -1.36 4.70 13.15; -1.36 4.71 12.20; 4.87 1.10 34.66; 4.87 1.10 33.71; 0.19 5.61 32.68; 3.31 2.00 31.64; 3.31 2.00 30.67; 4.87 1.10 30.05; 4.87 1.10 29.09; 3.31 0.20 28.05; 3.31 2.00 27.01; 3.31 2.00 26.05; 4.88 1.10 25.43; 4.88 1.10 24.47; 3.32 0.20 23.43; 3.32 2.00 22.39; 3.32 2.00 21.43; 4.88 1.10 20.81; 4.88 1.10 19.85; 3.32 0.20 18.81; 3.32 2.00 17.77; 3.32 1.99 16.81; 4.88 1.10 16.19; 4.88 1.10 15.23; 0.20 5.60 14.19; 3.32 2.00 13.15; 3.32 1.99 12.19; 3.31 3.81 34.66; 3.31 3.81 33.71; 1.75 2.90 32.68; 1.75 4.71 31.64; 1.75 4.71 30.67; 3.31 3.80 30.05; 3.31 3.80 29.09; 1.75 2.90 28.05; 1.75 4.70 27.01; 1.75 4.70 26.05; 3.32 3.80 25.43; 3.32 3.80 24.47; 1.76 2.90 23.43; 1.76 4.70 22.39; 1.76 4.70 21.43; 3.32 3.80 20.81; 3.32 3.80 19.85; 1.76 2.90 18.81; 1.76 4.70 17.77; 1.77 4.70 16.81; 3.33 3.79 16.19; 3.33 3.80 15.23; 1.77 2.90 14.19; 1.76 4.70 13.17; 1.77 4.70 12.21; 1.88 0.68 6.00; 0.83 2.48 7.77; 1.88 0.68 9.55; -1.24 2.48 6.00; -2.28 4.28 7.77; -1.24 2.48 9.55; 1.88 4.28 6.01; 3.95 0.69 7.77; 1.88 4.28 9.53"}, "run_times": ["structure search with the learned potential PET-MAD and D3 (118 atoms): 331 s on 16 vCPUs (AMD EPYC).", "r²SCAN+rVV10 relaxation of the stack in our DFT code (109 atoms): 691 s on 16 vCPUs (Intel Xeon).", "r²SCAN+rVV10 gating of the stack with frozen ions in our DFT code (109 atoms): 736 s on 16 vCPUs (Intel Xeon).", "r²SCAN+rVV10 gating of the stack with relaxed ions in our DFT code (109 atoms): 1,083 s on 32 vCPUs (AMD EPYC).", "r²SCAN+rVV10 dielectric response of the bulk crystal in our DFT code (5 atoms): 28 s on 16 vCPUs (AMD EPYC)."]}